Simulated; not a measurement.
{"formula": "C16H13N3S2", "space_group": "P2_1", "property": "Bader charges", "method": {"name": "r²SCAN+rVV10, with Bader's analysis of the density", "program": "our DFT code", "known_error": "In our tests on over 100 crystals, our DFT code's and VASP's mean charges of an element differed by 0.01 e in the median, and by about 0.3 e at most, in perchlorates, where our DFT code's match a calculation with all the electrons."}, "notes": ["Sites are numbered by element in the order of the structure's list, and are given only where an element's atoms differ by 0.05 e or more.", "A Bader charge is not an oxidation state: in a salt it's usually smaller, and in an alloy it also counts how the atoms share the space.", "Our own script averages the atoms' charges, and gives any maximum of the density on a bond between two like atoms of a non-metal or metalloid to those atoms.", "The remaining notes are on the crystal's structure and ground state.", "In a crystal of molecules, the gap in r²SCAN+rVV10 was typically 35 to 45% narrower than by G₀W₀ in our tests."], "values": {"mean_charges_e": {"C": 0.13, "H": 0.09, "N": -1.23, "S": 0.21}, "charges_of_unlike_sites_e": {"C1": 0.0, "C2": -0.01, "C3": -0.02, "C4": -0.04, "C5": -0.24, "C6": -0.24, "C7": -0.03, "C8": -0.04, "C9": 0.45, "C10": 0.54, "C11": -0.02, "C12": 0.46, "C13": 0.55, "C14": 0.4, "C15": -0.03, "C16": 0.39, "H1": 0.06, "H2": 0.08, "H3": 0.07, "H4": 0.05, "H5": 0.06, "H6": 0.06, "H7": 0.05, "H8": 0.06, "H9": 0.08, "H10": 0.42, "H11": 0.08, "H12": 0.04, "H13": 0.06, "N1": -1.29, "N2": -1.12, "N3": -1.28}, "mean_basin_volumes_Å3": {"C": 10.1, "H": 6.2, "N": 15.3, "S": 26.5}}, "structure": {"cell": {"a": 7.42, "b": 5.811, "c": 16.033, "beta": 98.52}, "sites": [["C", "2a", 0.121, 0.0191, 0.0963], ["C", "2a", 0.1417, 0.7537, 0.6669], ["C", "2a", 0.1583, 0.0645, 0.0156], ["C", "2a", 0.1708, 0.7071, 0.7527], ["C", "2a", 0.1944, 0.5877, 0.6126], ["C", "2a", 0.1925, 0.8201, 0.1365], ["C", "2a", 0.2503, 0.5, 0.7841], ["C", "2a", 0.2653, 0.9142, 0.9757], ["C", "2a", 0.2757, 0.3785, 0.6436], ["C", "2a", 0.2843, 0.3232, 0.5081], ["C", "2a", 0.3028, 0.3348, 0.7303], ["C", "2a", 0.3036, 0.6687, 0.0972], ["C", "2a", 0.3092, 0.4818, 0.217], ["C", "2a", 0.3172, 0.2134, 0.4277], ["C", "2a", 0.3389, 0.7169, 0.0158], ["C", "2a", 0.3414, 0.2972, 0.2818], ["H", "2a", 0.0382, 0.1371, 0.1264], ["H", "2a", 0.0809, 0.9148, 0.6432], ["H", "2a", 0.1048, 0.2203, 0.9841], ["H", "2a", 0.1318, 0.8358, 0.7955], ["H", "2a", 0.1994, 0.1054, 0.4037], ["H", "2a", 0.2718, 0.4692, 0.8516], ["H", "2a", 0.2308, 0.1713, 0.2687], ["H", "2a", 0.2975, 0.9552, 0.9137], ["H", "2a", 0.3643, 0.1742, 0.7543], ["H", "2a", 0.4491, 0.4874, 0.3843], ["H", "2a", 0.425, 0.6026, 0.9858], ["H", "2a", 0.4343, 0.0965, 0.4417], ["H", "2a", 0.4676, 0.2062, 0.2743], ["N", "2a", 0.3258, 0.234, 0.5825], ["N", "2a", 0.3358, 0.3895, 0.3655], ["N", "2a", 0.3686, 0.4807, 0.1451], ["S", "2a", 0.1697, 0.7146, 0.2356], ["S", "2a", 0.1814, 0.596, 0.5038]], "relaxed_in": "r²SCAN+rVV10", "starting_structure": "a measured one from the Crystallography Open Database"}, "ground_state": {"method": "r²SCAN+rVV10", "program": "our DFT code", "energy_above_hull_meV_per_atom": 204, "magnetic_order": "none"}, "notes_on_the_results": {"notes": ["The remaining notes are on the crystal's structure and ground state.", "Its volume ends 6% smaller than in the measured structure from which it began. The calculation leaves out thermal and zero-point expansion."]}, "run_times": {"this_property": ["Our DFT code, r²SCAN+rVV10 single point with Bader charges (68 atoms, 60 k-points): 40 s on 16 vCPUs (AMD EPYC)."]}}